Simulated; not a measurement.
{"formula": "SmFeC2", "space_group": "Amm2", "property": "magnetic ground state among collinear orders", "method": {"name": "r²SCAN", "program": "our DFT code", "known_error": "On metals of V to Ni other than oxides and halides in our tests, it told rightly whether a magnet has a net moment or is an antiferromagnet in 82 of 96, made strong magnets' net moments 14% too large on average, and gave moments to 13 of 22 that have no magnetic order. Its competing phases and elements may have used one too. Put on one zero, their energies agreed within 0.13 meV per atom in nine of ten, but about one magnetic run in fifty ended in another state."}, "notes": ["The moments are spins alone, and a site's is that within a sphere whose radius is about 0.4 of its atom's shortest bond.", "Sm is calculated as trivalent, with its 4f electrons held in the core, so their moment and levels are left out. Its PAW file is pslibrary's, regenerated with an added f projector that was set by agreement with VASP.", "r²SCAN puts the magnetic metals Cr, Fe and Co too low in energy beside many of their compounds, so one that has been made can seem unstable, most of all where that element is among its competing phases.", "r²SCAN can give a metal moments that are too large, or that the real one lacks, and can choose the wrong order."], "caution": "Some of these results are doubtful; see the notes after them.", "structure": {"cell": {"a": 3.882, "b": 4.542, "c": 5.942}, "sites": [["Sm", "2a", 0, 0, 0], ["Fe", "2b", 0.5, 0, 0.407], ["C", "4e", 0.5, 0.155, 0.7165]], "relaxed_in": "r²SCAN", "starting_structure": "a calculated one from the Materials Project"}, "values": {"magnetic_order_without_4f_moments": "antiferromagnetic", "kind_of_order_is_decided_in_this_method": true, "net_moment_without_4f_moments_μB_per_formula_unit": 0.0, "site_moments_without_4f_moments_μB": {"Fe": [1.89, -1.89]}, "list_of_orders": [{"order": "spins opposed in half of the bridged Fe–Fe pairs at 3.77 Å, all of the other Fe–Fe pairs at 3.79 Å and all of the Fe–Fe pairs at 6.02 Å", "energy_meV_per_magnetic_atom": -36}, {"order": "the ground state's order (spins opposed in half of the bridged Fe–Fe pairs at 3.77 Å, all of the other Fe–Fe pairs at 3.79 Å and none of the Fe–Fe pairs at 6.02 Å)", "energy_meV_per_magnetic_atom": -34}, {"order": "spins opposed in all of the bridged Fe–Fe pairs at 3.77 Å, all of the other Fe–Fe pairs at 3.79 Å and none of the Fe–Fe pairs at 6.02 Å", "energy_meV_per_magnetic_atom": -33}, {"order": "parallel spins", "energy_meV_per_magnetic_atom": 0}]}, "ground_state": {"method": "r²SCAN", "program": "our DFT code", "energy_above_hull_meV_per_atom": 5}, "notes_on_the_results": {"notes": ["By their coarse meshes of k-points, the list's energies can be several meV off.", "Spins are opposed in half of the Fe–Fe pairs at 3.74 Å and in all at 3.88 Å. The spins form (110) layers 1.5 Å apart, two up and two down.", "This is the lowest state found from 15 collinear starts. The list's distances and energies, per Fe, are from rougher runs with fewer k-points, on the structure relaxed from parallel spins. With the two compared states relaxed and with the full k-points, this state lies 78 meV per Fe below parallel spins. The list leaves out further states, from −21 up.", "In its magnetic order, a distortion shifts atoms by up to 0.03 Å, which is averaged out in the structure that is given."]}}